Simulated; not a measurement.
{"fragment": "TiCl4", "formula": "TiCl4", "face": "TiSi(210)", "about": "Part of a network of reactions for the thermal atomic layer deposition of TiSi on itself. The slab was cut from the crystal at rev-vdW-DF2's lattice (a = 6.520, b = 3.632, c = 4.994 Å), and is 8.2 Å thick, with its lowest 56% of atoms held and Si outermost. In rev-vdW-DF2 it had the lowest surface energy of 38 endings of 9 low-index faces that aren't polar, each in its smallest cell, at chemical potentials midway between those of the film's equilibria with its two neighbouring solids. In rev-vdW-DF2's tests of this slab with Cl, CO and an adatom, a finer k-mesh than the energies' moved an energy of adsorption by up to 0.005 eV (0.3%), a wider cell (where the site was the same) by 0.006 eV (0.4%), and more held layers by 0.03 eV (1.6%), where the percentages are of those energies' mean size.", "method": "Plane-wave PAW DFT. rev-vdW-DF2 made the structures and vibrations, from starts that learned potentials proposed, and r²SCAN+rVV10, optB88-vdW and RPBE are single points on those structures. optB88-vdW is close kin to rev-vdW-DF2, so their agreement shows little, and RPBE has no dispersion, so it binds large fragments too weakly. A star marks what is adsorbed. Each fragment is alone in its cell on a clean face, where a film that grows is crowded and rough. Energies are electronic, with no zero-point energy unless they say so. The slab is Ti32Si32, with its lowest 36 atoms held, in a cell of 0.97 nm² by 25 Å, with a dipole correction. Its k-mesh is 2×2 shifted for structures and 3×3 shifted for energies, which are extrapolated from a Gaussian smearing of 0.2 eV. Each energy had a search for lower electronic states. rev-vdW-DF2's also tested for a magnet, and the other methods have spin only where it found one. Free molecules and solids were relaxed in rev-vdW-DF2 too, in cells and meshes of their own, and each method has one cutoff for them and the slab. Atoms count as bonded within 1.22 times the sum of their covalent radii plus 0.1 Å, and hollows of different stacking aren't told apart. Wavenumbers are with the slab held still, so by the reduced mass the stretch of a bond to one of its atoms is too low, by up to about half where that atom is much the lighter.", "search": "The learned potential PET-MAD relaxed 112 starts, which were made by bringing the free molecule down onto the face, and as that could put its centre on the slab, 72 more that were docked. It then tried 96 changes to the lowest. Another learned potential relaxed 144 more starts. DFT relaxed 5 of the proposed structures.", "known_errors": ["Against 9 binding energies of H, O and small molecules on Ru, Rh and Ir, derived from measurements, the mean absolute error was 0.33 eV (29% of the mean size) in rev-vdW-DF2, 0.49 (43%) in r²SCAN+rVV10, 0.33 (29%) in optB88-vdW and 0.29 (25%) in RPBE. In rev-vdW-DF2, all of them were too strong. RPBE's error is mostly that of NH₃ and two alkanes, which it binds too weakly or not at all. In rev-vdW-DF2, 7 differences between them of over 0.2 eV (0.61 on average) were 25% off, and 100% had the right sign. So rev-vdW-DF2 missed our pass mark (0.2 eV and 25%, with differences under 50% off and 85% right in sign). Trends between faces are barely tested. No measured case had a halogen, a precursor or a large ligand, or was on Mo or a compound.", "In all 26 whole reactions that were checked against tabulated enthalpies (of metal halides, carbonyls and RuO₄), all four methods put the way from the gaseous precursor to the film too far uphill, by a mean 1.6 to 1.9 eV a molecule (47% to 57% of the mean size). Their spread doesn't show this error, and how it's shared among the steps is unknown.", "A random 75 early fragments were searched again, about three times as hard and from another seed. In rev-vdW-DF2 that found a state over 0.1 eV lower (3% of a mean formation energy) in 6 of them, by at most 0.8 eV. The larger ones among them had had about 50 to 65 starts on PET-MAD, where later ones have 112."], "adsorption_energy_eV": {"reaction": "TiCl4(g) → TiCl4*", "rev-vdW-DF2": -2.41, "r²SCAN+rVV10": -2.46, "optB88-vdW": -2.43, "RPBE": -0.79, "range": "1.67 eV, 83% of their mean size (0.05 eV without RPBE)", "signs": "agree"}, "formation_energy_eV": {"reaction": "Ti(solid) + 4 HCl(g) → TiCl4* + 2 H2(g)", "rev-vdW-DF2": -7.21, "r²SCAN+rVV10": -7.5, "optB88-vdW": -7.49, "RPBE": -5.46, "range": "2.04 eV, 30% of their mean size (0.29 eV without RPBE)", "signs": "agree"}, "desorption": {"about": "Whole, by detailed balance with an ideal gas, assuming that every collision sticks with no barrier, on 15 sites a nm². It may react sooner. The adsorbate's atoms vibrate harmonically on a rigid slab, with imaginary modes and those under 50 cm⁻¹ raised to that, which understates the entropy of what is loosely bound.", "°C": [200, 300, 400], "rev-vdW-DF2_zero_point_change_on_adsorbing_eV": 0.02, "free_energy_of_adsorption_at_10_Pa_eV": {"rev-vdW-DF2": [-1.06, -0.79, -0.52], "r²SCAN+rVV10": [-1.1, -0.83, -0.57], "optB88-vdW": [-1.08, -0.81, -0.54], "RPBE": [0.56, 0.83, 1.1]}, "log10_rate_constant_per_s": {"rev-vdW-DF2": [-7.5, -3.2, -0.2], "r²SCAN+rVV10": [-8.0, -3.6, -0.6], "optB88-vdW": [-7.7, -3.4, -0.4], "RPBE": [9.8, 11.0, 11.9], "range": [17.8, 14.6, 12.5], "range_without_RPBE": [0.5, 0.4, 0.4]}}, "in_rev-vdW-DF2": {"bonded": "Ti to 2 Si and 3 Ti; Cl to 1 Ti (×3)", "bonds_to_the_slab_Å": {"Ti1–Si(s)": [2.53, 2.94], "Ti1–Ti(s)": [3.1, 3.21, 3.3], "Cl2–Ti(s)": [2.57], "Cl4–Ti(s)": [2.39], "Cl5–Ti(s)": [2.37]}, "own_bonds_Å": {"Ti1–Cl2": 2.39, "Ti1–Cl3": 2.26, "Ti1–Cl4": 2.44, "Ti1–Cl5": 2.45}, "bader_charge_e": -0.84, "bader_charges_e": {"Ti1": 1.59, "Cl2": -0.64, "Cl3": -0.57, "Cl4": -0.62, "Cl5": -0.62}, "work_function_eV": {"clean": 4.59, "with_it": 5.37}, "d_band_centre_of_the_bonded_atoms_when_clean_eV": 1.03, "largest_move_of_a_slab_atom_Å": 0.18, "wavenumbers_cm-1": "51 63 76 95 135 144 164 180 191 213 223 254 288 303 387", "poses_and_their_eV_above_it_on_the_structures_mesh": [["Ti to 2 Si and 3 Ti; Cl to 1 Ti (×3)", 0.0], ["Ti to 1 Si and 3 Ti; Cl to 1 Ti (×3)", 0.06], ["Ti to 2 Si and 3 Ti; Cl to 1 Ti (×4)", 0.08], ["Ti to 2 Si and 2 Ti; Cl to 1 Ti (×3)", 0.32], ["Ti to 2 Si and 1 Ti; Cl to 1 Ti (×3)", 0.33]], "structure_Å": "Ti1 0.00 0.00 1.68; Cl2 2.18 0.97 1.91; Cl3 -1.65 -0.84 2.98; Cl4 -0.77 2.27 2.15; Cl5 1.25 -2.06 2.11; Si(s) -0.16 -0.25 -0.83; Ti(s) 2.10 0.98 -0.66; Ti(s) 1.43 -2.12 -0.25; Ti(s) -0.81 2.30 -0.24; Si(s) -2.39 0.17 -0.02"}, "run_times": ["a search for a fragment's poses with the learned potential PET-MAD (69 atoms): 496 s on 16 vCPUs (AMD EPYC).", "relaxations with a learned potential, and not DFT (69 atoms): 11 s on one shared H100.", "rev-vdW-DF2 relaxation of a slab, 6 runs (64 to 69 atoms): 48 to 114 s each on 16 vCPUs (AMD EPYC, Intel Xeon).", "rev-vdW-DF2 single point on a slab, with a search for lower electronic states, 4 runs (64 to 69 atoms): 60 to 227 s each on 16 vCPUs (AMD EPYC, Intel Xeon).", "r²SCAN+rVV10 single point on a slab, with a search for lower electronic states, 2 runs (64 to 69 atoms): 98 to 346 s each on 16 vCPUs (AMD EPYC, Intel Xeon).", "optB88-vdW single point on a slab, with a search for lower electronic states, 2 runs (64 to 69 atoms): 29 to 72 s each on 16 vCPUs (AMD EPYC, Intel Xeon).", "RPBE single point on a slab, with a search for lower electronic states, 2 runs (64 to 69 atoms): 22 to 32 s each on 16 vCPUs (AMD EPYC, Intel Xeon).", "rev-vdW-DF2 force constants of an adsorbate by finite differences in the DFT code (69 atoms): 405 s on 16 vCPUs (AMD EPYC)."]}